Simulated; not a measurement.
{"formula": "Rb3RuH7", "space_group": "Fmm2", "property": "electric field gradients and quadrupole couplings", "method": {"name": "r²SCAN", "program": "our DFT code", "known_error": "In our tests on 74 crystals, 83 quadrupole couplings of various elements lay typically 10% from the measured ones, and within 25% four times in five, though small ones can be far off."}, "notes": ["The gradients are for atoms at rest. Vzz is the tensor's principal value of largest size. A coupling is the size of eQVzz/h, for the isotope's tabulated quadrupole moment Q (Stone, IAEA, INDC(NDS)-0833, 2021). A site's number counts its element's sites in the structure's order.", "Our tests had no ²H.", "The remaining notes are on the crystal's structure and ground state.", "The gap in r²SCAN is typically 20 to 30% too narrow, by our tests."], "caution": "Some of these results are doubtful; see the notes after them.", "structure": {"cell": {"a": 8.659, "b": 9.222, "c": 8.499}, "sites": [["Rb", "4a", 0, 0, 0], ["Rb", "8b", 0.25, 0.25, 0.2385], ["Ru", "4a", 0, 0, 0.4839], ["H", "4a", 0, 0, 0.6811], ["H", "8c", 0, 0.1873, 0.4841], ["H", "8d", 0.1072, 0, 0.325], ["H", "8d", 0.1848, 0, 0.5373]], "relaxed_in": "r²SCAN", "starting_structure": "a calculated one from the Alexandria database"}, "values": {"sites": {"Rb1": {"Vzz_1e21_V_per_m2": 1.65, "asymmetry": 0.91, "Vzz_axis": "along b (towards a neighbouring H)", "isotope": "87Rb", "quadrupole_coupling_size_MHz": 5.34, "highest_NQR_line_MHz": 3.02}, "Rb2": {"Vzz_1e21_V_per_m2": -2.0, "asymmetry": 0.28, "Vzz_axis": "at 21° to the line to its nearest atom, an H", "isotope": "87Rb", "quadrupole_coupling_size_MHz": 6.46, "highest_NQR_line_MHz": 3.27}, "Ru": {"Vzz_1e21_V_per_m2": -9.63, "asymmetry": 0.06, "isotope": "101Ru", "quadrupole_coupling_size_MHz": 107, "highest_NQR_line_MHz": 32.1}, "H1": {"Vzz_1e21_V_per_m2": 1.21, "asymmetry": 0.08, "isotope": "2H", "quadrupole_coupling_size_MHz": 0.084, "highest_NQR_line_MHz": 0.065}, "H2": {"Vzz_1e21_V_per_m2": 0.98, "asymmetry": 0.01, "isotope": "2H", "quadrupole_coupling_size_MHz": 0.068, "highest_NQR_line_MHz": 0.051}, "H3": {"Vzz_1e21_V_per_m2": 1.29, "asymmetry": 0.0, "isotope": "2H", "quadrupole_coupling_size_MHz": 0.089, "highest_NQR_line_MHz": 0.067}, "H4": {"Vzz_1e21_V_per_m2": 1.24, "asymmetry": 0.06, "isotope": "2H", "quadrupole_coupling_size_MHz": 0.086, "highest_NQR_line_MHz": 0.065}}}, "ground_state": {"method": "r²SCAN", "program": "our DFT code", "energy_above_hull_meV_per_atom": 0, "magnetic_order": "none"}, "repeats": [{"of": "a calculation of field gradients", "report": ["Electric field gradients at Rb, by VASP in r²SCAN, for the crystal at rest. Vzz is the tensor's principal value of largest size, in 10²¹ V/m², and η its asymmetry. C_Q is the size of eQVzz/h, for ⁸⁷Rb, which has spin 3/2 and Q = +133.5 mb. Every atom is held where it was in our DFT code's calculation of the field gradients.", "Rb1: Vzz = +1.73 along b (towards a neighbouring H) and η = 0.90, so ⁸⁷Rb has C_Q = 5.57 MHz and its NQR line at 3.14 MHz.", "Rb2: Vzz = −2.12 at 21° to its shortest bond (to H) and η = 0.27, so ⁸⁷Rb has C_Q = 6.84 MHz and its NQR line at 3.46 MHz.", "Of these sites Rb2 counts, since its gradient is the largest.", "Vzz at other sites: Ru −6.77, H1 +1.20, H2 +0.98, H3 +1.27, H4 +1.22.", "In our tests in r²SCAN, gradients of over 10²¹ V/m² differed between the two codes by 2.5% in the median, and by 14% or more at one site in ten.", "The number of sites follows from the structure, which the repeat holds, so it isn't checked."]}], "notes_on_the_results": {"notes": ["Where the asymmetry is near 1, Vzz's sign and axis say little."]}, "run_times": {"this_property": ["Our DFT code, r²SCAN single point with electric field gradients (11 atoms, 6×6×6 k-mesh): 15 s on 4 vCPUs (Intel Xeon)."]}}